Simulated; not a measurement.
{"formula": "Co14NiPd", "space_group": "Amm2", "property": "plasma frequency and Fermi velocity", "method": {"name": "r²SCAN", "program": "The DFT code and BoltzTraP2 26.3.1", "known_error": "In our tests on 28 metals, its plasma frequencies missed the measured ones by 13% in the median and were mostly too high, most of all in the magnets Fe and FeSn, at 1.7 and 2.6 times the measured."}, "notes": ["BoltzTraP2 interpolated the bands from 10634 irreducible k-points. The sums over the Fermi surface are at 300 K, without spin–orbit coupling. The plasma frequency is Drude's, unscreened. All electrons are taken to have one mean free path λ, which isn't calculated. Correlations that make electrons heavier are left out.", "These are the figures of the magnetic order that is given, and can change much with that order.", "The remaining notes are on the crystal's structure and ground state.", "r²SCAN puts the magnetic metals Cr, Fe and Co too low in energy beside many of their compounds, so one that has been made can seem unstable, most of all where that element is among its competing phases.", "r²SCAN can give a metal moments that are too large, or that the real one lacks, and can choose the wrong order."], "structure": {"cell": {"a": 8.1, "b": 4.97, "c": 8.706}, "sites": [["Co", "2a", 0, 0, 0.002], ["Co", "2a", 0, 0, 0.5], ["Co", "4c", 0.243, 0, 0.6668], ["Co", "4c", 0.2506, 0, 0.1653], ["Co", "4d", 0, 0.2479, 0.2493], ["Co", "4e", 0.5, 0.2483, 0.7515], ["Co", "8f", 0.2446, 0.246, 0.9135], ["Ni", "2b", 0.5, 0, 0.9991], ["Pd", "2b", 0.5, 0, 0.5005]], "relaxed_in": "r²SCAN", "starting_structure": "a calculated one from the Alexandria database"}, "values": {"plasma_frequency_eV": 6.27, "rms_fermi_velocity_1e5_m_per_s": 4.44, "resistivity_times_mean_free_path_1e-16_ohm_m2": 8.2, "lowest_plasma_frequency_eV": 6.22, "highest_plasma_frequency_eV": 6.33, "resistivity_times_mean_free_path_along_best_axis_1e-16_ohm_m2": 6.89, "resistivity_times_mean_free_path_along_worst_axis_1e-16_ohm_m2": 9.58, "spin_polarisation_of_current_percent": 71}, "ground_state": {"method": "r²SCAN", "program": "dft", "energy_above_hull_meV_per_atom": 47, "magnetic_order": "ferromagnetic"}, "notes_on_the_results": {"notes": ["The plasma frequency is 6.33 eV along a, 6.27 along b and 6.22 along c, with a root mean square of 6.27.", "The resistivity times λ is 6.89 × 10⁻¹⁶ Ω m² along a, 8.61 along b and 9.58 along c, with a harmonic mean of 8.20.", "The mean plasma frequency is 5.80 eV for the majority spin and 2.40 eV for the minority spin, which add in squares. In these sums the two spins have 0.13 and 0.71 states per eV and atom, with root-mean-square velocities of 10.6 and 1.84 × 10⁵ m/s. With one relaxation time, the current's spin polarisation is 71%, in favour of the majority spin."]}, "run_times": {"this_property": ["r²SCAN single point with band energies, 81 runs (16 atoms, 1,296 k-points, spin-polarised): from 88 s (bands at 178 k-points) to 6.5 min (bands at 242 k-points) on 16 vCPUs, summing to 5.2 h.", "BoltzTraP2, band interpolation and Boltzmann transport, 4 runs (16 atoms, 25 bands): from 46 s (535 irreducible k-points) to 51 s (1,379 irreducible k-points) on 4 vCPUs (AMD EPYC), summing to 3.2 min.", "BoltzTraP2, band interpolation and Boltzmann transport, 2 runs (16 atoms, 25 bands): 1.7 min (3,858 irreducible k-points) and 7.1 min (10,634 irreducible k-points) on 32 vCPUs (AMD EPYC).", "Together these used 88 vCPU-hours."]}}